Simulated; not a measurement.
{"formula": "Ba2CaAg2S4", "space_group": "C2/m", "property": "refractive index and optical absorption", "method": {"name": "r²SCAN+rVV10 by independent particles, moved to HSE06's gap, without excitons, local fields, phonons or spin–orbit coupling", "program": "dft", "known_error": "In our tests on 54 crystals with direct gaps over 1.2 eV, it missed the refractive index measured below the gap by 3% on average, while Abbe numbers were about a quarter too high, and absorption near the edge was often only half the measured."}, "notes": ["The onsets share the error of HSE06's gap. In our tests on 80 compounds of Cu or Ag, HSE06 missed the measured gap by 0.35 eV on average, and was usually too narrow.", "The remaining notes are on the crystal's structure and ground state.", "r²SCAN+rVV10 puts Cu's and Ag's filled d levels too high, so such a compound's gap is typically 0.6 to 1.1 eV too narrow, and can close."], "values": {"refractive_index_at_long_wavelengths": 2.38, "electronic_permittivity": 5.65, "refractive_index_at_589_nm": 2.52, "refractive_index_at_589_nm_by_polarisation": {"along b": 2.5, "nearly perpendicular to the bc plane": 2.51, "at 5° from c": 2.56}, "birefringence_at_long_wavelengths": 0.055, "birefringence_at_589_nm": 0.059, "abbe_number": null, "onset_of_direct_absorption_at_1_per_μm_eV": 2.68, "onset_above_band_gap_eV": 0.24, "onset_of_direct_absorption_at_10_per_μm_eV": 3.72, "direct_absorption_at_589_nm_per_μm": 0, "efficiency_of_an_ideal_solar_cell_0.5_μm_thick_by_direct_absorption_percent": 9.9}, "structure": {"cell": {"a": 15.235, "b": 4.078, "c": 7.508, "beta": 110.78}, "sites": [["Ag", "4i", 0.3194, 0, 0.0029], ["Ba", "4i", 0.1305, 0, 0.566], ["Ca", "2a", 0, 0, 0], ["S", "4i", 0.206, 0, 0.2236], ["S", "4i", 0.4834, 0, 0.2521]], "relaxed_in": "r²SCAN+rVV10", "starting_structure": "a calculated one from the Alexandria database"}, "ground_state": {"method": "r²SCAN+rVV10", "program": "dft", "energy_above_hull_meV_per_atom": 29, "magnetic_order": "none"}, "notes_on_the_results": {"notes": ["Every transition is moved up by 0.59 eV, which makes the least direct gap 2.44 eV, as in HSE06. That is also its band gap.", "The transition across r²SCAN+rVV10's least direct gap, at Γ, is weak: its Kane energy 2|p|²/m is 0.83 eV, as a mean over polarisations. The first transition at that point whose mean Kane energy is 1 eV or more lies 0.25 eV higher.", "Some polarisation reaches 1 per μm at 2.48 eV, and at 3.25 eV all of them do, a spread of 0.78 eV. The first polarisation lies along b and the last at 51° from c, 90° apart.", "Up to 9 eV, the mean ε₂, smoothed by 0.1 eV, has peaks of 6.3 at 4.5 eV and 8.0 at 5.8 eV.", "The mean index rises by 0.1526 from 656 to 486 nm, for an Abbe number of 10.0, which doesn't count, since the crystal absorbs at or near those wavelengths.", "Sunlight (AM1.5G) offers 6.9 mA/cm² above the band gap of 2.44 eV, of which a film 500 nm thick on a mirror, with no reflection at its front, absorbs 5.0. With only the radiative loss of a perfect absorber with that gap, a film's efficiency would be 9.9%."]}, "run_times": {"this_property": ["HSE06 single point with band energies (9 atoms, 48 k-points, bands at 2 k-points): 17 s on 16 vCPUs (Intel Xeon).", "r²SCAN+rVV10 single point with independent-particle optics (9 atoms, 80 k-points, 102 bands, k·p interpolation between the k-points): 54 s on 4 vCPUs (AMD EPYC).", "r²SCAN+rVV10 single point with independent-particle optics (9 atoms, 80 k-points, 1 k-point for the optics, 32 empty bands): 27 s on 4 vCPUs (AMD EPYC).", "Together these used 9.9 vCPU-minutes."]}}